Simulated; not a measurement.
{"step": "Mo((CH3)3CN)2Cl2* → Mo(CH3C(CH2)(CH3)N)((CH3)3CN)Cl2* + H*", "covered_by": "B*, 42 in the cell, or 24.0 a nm²", "face": "Mo(110)", "about": "Part of a network of reactions for the thermal atomic layer deposition of Mo on itself. The slab was cut from the crystal at rev-vdW-DF2's lattice (a = 3.149 Å), and is 6.7 Å thick, with its lowest 50% of atoms held. In rev-vdW-DF2's tests of this slab with Cl, CO and an adatom, a finer k-mesh than the energies' moved an energy of adsorption by up to 0.03 eV (1.5%), a wider cell (where the site was the same) by 0.02 eV (0.8%), and more held layers by 0.02 eV (0.9%), where the percentages are of those energies' mean size. ", "method": "Plane-wave PAW DFT in our DFT code. rev-vdW-DF2 made the structures and vibrations, from starts that learned potentials proposed, and r²SCAN+rVV10, optB88-vdW and RPBE are single points on those structures. optB88-vdW is close kin to rev-vdW-DF2, so their agreement shows little. RPBE has no dispersion, so it binds large fragments too weakly, to the slab and to each other. A star marks what is adsorbed. Energies are electronic, with no zero-point energy unless they say so. PET-MAD ran with D3 dispersion. The slab is Mo100, with its lowest 50 atoms held, in a cell of 1.75 nm² by 30 Å, with a dipole correction. Its k-mesh is 2×2 shifted for structures and 3×3 for energies, which are extrapolated from a Gaussian smearing of 0.2 eV. Each energy had a search for lower electronic states. rev-vdW-DF2's also tested for a magnet, and the other methods have spin only where it found one. In a bond or a structure the slab's atoms are marked (s) and the layer's (l), and z is from the slab's highest atom under the layer alone. Atoms count as bonded within 1.22 times the sum of their covalent radii plus 0.1 Å, and hollows of different stacking aren't told apart. Wavenumbers are with the slab held still, so by the reduced mass the stretch of a bond to one of its atoms is too low, by up to about half where that atom is much the lighter. The layer is held still too, so the stretch of a heavy atom's bond to one of its light atoms can be several times too low. The layer serves as the surface. Its atoms stay near their places in the lowest arrangement found in which all touch the slab, and none of the slab's moves by over about 1.8 Å. Each energy is taken against that layer alone. Whatever the equation names is added to the whole layer. Whether such a layer would form, or last at a process's temperature, isn't tested here. Each reactant and product is at its lowest found, in a cell of its own with the whole layer. But Mo((CH3)3CN)2Cl2* was sought by landing the free molecule, so a lower form may lie behind a barrier. A path may pass through such a form, and the values still count from the given one.", "the_layer_alone_in_rev-vdW-DF2": {"copies_by_their_bonds": {"B to 3 Mo": 34, "B to 4 Mo": 5, "B to 1 Mo": 3}, "contacts_of_bonding_length_between_copies": {"B–B": 69}}, "search": "The learned potential PET-MAD began 18 scans and 40 guesses with the bonds half made, and refined the lowest. Another search began from a low pose of Mo((CH3)3CN)2Cl2* that DFT had relaxed, and DFT also tried pulling that apart. DFT tried only the lowest few paths, and a lower one may exist. Moves between sites are taken to be faster than the step.", "known_errors": ["Against 15 barriers of small molecules on Ru, Rh, Ir and NiAl, derived from measurements (three are those of functionals that match molecular beams, one of them RPBE), the mean absolute error was 0.41 eV (46% of the mean size) in rev-vdW-DF2, 0.50 (55%) in r²SCAN+rVV10, 0.35 (39%) in optB88-vdW and 0.16 (18%) in RPBE. On average rev-vdW-DF2 put the 7 from the gas 0.56 eV (77%) too low, the 5 splittings on the surface 0.29 eV (31%) too low and the 3 recombinations 0.28 eV (22%) too high. In rev-vdW-DF2, 29 differences between them of over 0.2 eV (0.87 on average) were 58% off, and 86% had the right sign. So rev-vdW-DF2 missed our pass mark (0.2 eV and 25%, with differences under 50% off and 85% right in sign). RPBE met it. Trends between faces are barely tested. No measured case had a halogen, a precursor or a large ligand, or was on Mo or a silicide.", "In all 26 whole reactions that were checked against tabulated enthalpies (of metal halides, carbonyls and RuO₄), all four methods put the way from the gaseous precursor to the film too far uphill, by a mean 1.6 to 1.9 eV a molecule (47% to 57% of the mean size). Their spread doesn't show this error, and how it's shared among the steps is unknown.", "That check is of clean faces. Among spectators only two values were checked, water's binding among O on Ru and CO's barrier to burning among O on Rh (with 0.44 of a layer, against the measured 0.5), and the mean absolute error was 0.18 eV (20% of the mean size) in rev-vdW-DF2, 0.33 (37%) in r²SCAN+rVV10, 0.18 (21%) in optB88-vdW and 0.27 (30%) in RPBE. These are too few for a pass.", "A lower arrangement may exist. A fragment that is no step's reactant has seldom had such a start.", "Of 161 random states and tops on covered faces, a search twice as long from another seed found one lower by over 0.1 eV for 29 (18%), by 1.12 eV at most, and only a higher one for 25. It found one for 1 of the 2 that had none.", "In 14 random cases with no spin in the narrower cells, VASP's r²SCAN+rVV10 gave the saddles' heights over their two ends within 0.008 eV of this program's on average (1.0% of their mean size), and 0.04 eV at worst."], "outcome": "The top is a saddle that was converged on DFT's forces, with a negative curvature along its mode. DFT relaxations from its two sides gave the structures before and after it. Those could stop at 0.05 eV/Å, so either may be a shelf and no true minimum.", "top_above_the_reactants_eV": {"clean": {"rev-vdW-DF2": 0.7, "r²SCAN+rVV10": 0.73, "optB88-vdW": 0.81, "RPBE": 0.86}}, "top_above_the_free_molecule_eV": {"clean": {"rev-vdW-DF2": -4.83, "r²SCAN+rVV10": -5.39, "optB88-vdW": -4.73, "RPBE": -1.46}}, "rates": {"about": "By transition-state theory, at kT/h over the highest in free energy of the top and the two sides, with no tunnelling, diffusion or count of equivalent paths. Where two fragments meet, a constant is per site, and is to be multiplied by both coverages. The adsorbate's atoms vibrate harmonically on a rigid slab, with imaginary modes and those under 50 cm⁻¹ raised to that, which understates the entropy of what is loosely bound. They leave out the layer's own vibrations and the entropy of its arrangements. The products apart have no energy here, so no rise to them is counted.", "°C": [200, 300, 400], "from_the_gas": {"about": "Of an ideal gas that is trapped at every collision, and then either leaves or takes this step, on 15 sites a nm².", "collisions_per_site_and_s_at_10_Pa": [4600.0, 4200.0, 3900.0], "log10_chance_per_collision": {"rev-vdW-DF2": [-2.6, -3.4, -4.0], "r²SCAN+rVV10": [-3.2, -4.0, -4.5], "optB88-vdW": [-1.8, -2.8, -3.5], "RPBE": [-32.4, -28.0, -25.0], "range": [30.6, 25.2, 21.5], "range_without_RPBE": [1.4, 1.2, 1.0]}}}, "in_rev-vdW-DF2": {"apart": {"Mo((CH3)3CN)2Cl2*": "Mo to 3 B and 4 Mo; N to 2 B (×2); Cl to 1 B (×2)", "H*": "H to 1 B"}, "along_the_path": {"before": {"eV_against_the_top_on_the_structures_mesh": -1.47, "parting_C16–H18_Å": 1.09, "bonded": "Mo to 5 B; N to 1 B"}, "top": {"eV_against_the_top_on_the_structures_mesh": 0.0, "parting_C16–H18_Å": 1.38, "bonded": "Mo to 5 B; C to 1 B; H to 1 B; N to 1 B"}, "after": {"eV_against_the_top_on_the_structures_mesh": -1.29, "parting_C16–H18_Å": 2.52, "bonded": "Mo to 5 B; C to 1 B; H to 2 B; N to 1 B"}}, "at_the_top": {"bonds_to_the_slab_Å": {"Mo1–B(l)": [2.35, 2.38, 2.43, 2.52, 2.63], "C16–B(l)": [1.82], "H18–B(l)": [1.31], "N29–B(l)": [1.38]}, "own_bonds_Å": {"C2–C6": 1.54, "C6–C7": 1.54, "C6–C11": 1.54, "Mo1–N15": 1.74, "C6–N15": 1.43, "C16–H18": 1.38, "C16–C20": 1.56, "C20–C21": 1.53, "C20–C25": 1.54, "Mo1–N29": 2.21, "C20–N29": 1.48, "Mo1–Cl30": 2.44, "Mo1–Cl31": 2.41}, "bader_charge_e": -0.9, "bader_charges_e": {"Mo1": 1.79, "C2": 0.02, "C6": 0.39, "C7": 0.02, "C11": 0.03, "N15": -0.89, "C16": -0.31, "C20": 0.38, "C21": 0.01, "C25": 0.01, "N29": -1.54, "Cl30": -0.52, "Cl31": -0.53}, "work_function_eV": {"the_layer_alone": 5.47, "with_it": 4.97}, "wavenumbers_cm-1": "976i 19 45 52 72 82 91 95 120 139 141 153 161 203 206 212 216 228 242 261 264 269 273 291 302 310 346 350 356 377 446 487 509 543 565 577 642 649 764 780 818 900 902 904 919 940 995 1005 1010 1042 1055 1117 1136 1153 1170 1180 1181 1207 1236 1335 1336 1340 1357 1367 1369 1413 1417 1431 1432 1432 1438 1439 1439 1462 1466 1879 2922 2941 2942 2943 2950 2955 2987 3009 3016 3019 3024 3027 3027 3028 3035 3057 3061"}}, "doubts": ["Some of these results are doubtful; see the notes after them."], "notes_on_the_results": {"doubts": ["In rev-vdW-DF2 1 of 6 starts of Mo((CH3)3CN)2Cl2* didn't stay as they were. The lowest of those became Mo((CH3)3CN)2Cl* + Cl*, 1.04 eV above the given state, which may be short-lived.", "In rev-vdW-DF2 1 of 5 starts of Mo((CH3)3CN)2Cl2* on the clean face didn't stay as they were. The lowest of those became Mo((CH3)3CN)2Cl* + Cl*, 0.01 eV below the given state, which may be short-lived.", "On PET-MAD 58 of 112 starts of Mo((CH3)3CN)2Cl2* on the clean face broke up, so it may split as it lands. Its state is only the lowest that stayed whole.", "The top moves an atom of the slab or the layer by 0.87 Å, so it doesn't simply lie on the face as that was cut."]}, "run_times": ["a search for a fragment's layers with the learned potential PET-MAD (142 atoms): 2,885 s on 16 vCPUs (AMD EPYC).", "anneals by molecular dynamics, and relaxations with a learned potential, and not DFT (142 atoms): 61 s on one shared H100.", "relaxations with a learned potential, and not DFT (142 atoms): 2 s on one shared H100.", "rev-vdW-DF2 relaxation of a slab in our DFT code, 5 runs (142 atoms): 243 to 560 s each on 16 vCPUs (AMD EPYC, Intel Xeon).", "rev-vdW-DF2 single point on a slab in our DFT code, with a search for lower electronic states, 2 runs (142 atoms): 94 to 507 s each on 16 vCPUs (AMD EPYC).", "a search for a fragment's poses with the learned potential PET-MAD (173 atoms): 1,617 s on 16 vCPUs (Intel Xeon).", "a search for a step's saddles with the learned potential PET-MAD, 2 runs (173 atoms): 1,529 to 7,450 s each on 16 vCPUs (Intel Xeon).", "rev-vdW-DF2 search for a saddle and its ends in our DFT code, with the learned potential PET-MAD choosing the steps, 3 runs (173 atoms): 3,785 to 12,469 s each on 16 vCPUs (AMD EPYC, Intel Xeon).", "a run of our DFT code that needed more memory, 2 runs (142 to 173 atoms): 195 to 271 s each on 16 vCPUs (AMD EPYC).", "rev-vdW-DF2 single point on a slab in our DFT code, with a search for lower electronic states, 2 runs (142 to 173 atoms): 409 to 1,063 s each on 32 vCPUs (AMD EPYC, Intel Xeon).", "r²SCAN+rVV10 single point on a slab in our DFT code, with a search for lower electronic states, 2 runs (142 to 173 atoms): 440 to 691 s each on 16 vCPUs (AMD EPYC, Intel Xeon).", "optB88-vdW single point on a slab in our DFT code, with a search for lower electronic states, 2 runs (142 to 173 atoms): 183 to 272 s each on 16 vCPUs (AMD EPYC, Intel Xeon).", "RPBE single point on a slab in our DFT code, with a search for lower electronic states, 2 runs (142 to 173 atoms): 192 to 235 s each on 16 vCPUs (AMD EPYC, Intel Xeon).", "rev-vdW-DF2 force constants of an adsorbate by finite differences in our DFT code, 6 runs (173 atoms): 1,331 to 2,458 s each on 16 vCPUs (AMD EPYC, Intel Xeon)."]}